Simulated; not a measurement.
{"formula": "Ti2Ru3Si", "space_group": "Cmmm", "property": "orbital make-up of the electronic states", "method": {"name": "r²SCAN, with Löwdin's projections of the states", "program": "our DFT code", "known_error": "In our tests on 61 crystals, our DFT code and VASP agreed within 0.05 eV on a centre and 1 point on a share nine times in ten, but another choice of orbitals often changes a share by 10 to 60% of itself, and typically moves a centre by 0.1 eV, or by 0.3 for an early metal's d and 0.7 for a metal's p."}, "notes": ["Our DFT code projects the states on free atoms' orbitals, made orthogonal by Löwdin's method, and our own script averages over energy, so counts and shares are approximate.", "A shell's centre is the mean energy of the middle 80% of its filled states, over all its element's atoms, and its marks are the means around their 10% and 90% points. Its count includes its share of the bonds, so a formally empty shell has one too.", "Energies are from the Fermi level, and states are counted down to −12 eV, or −17 for Ti 3d and Si 3p. A shell may have gaps between its marks, so its centre is a mean and needn't be a level. Weight in a distant band can pull a mark far out, and the centre too.", "Densities of states are of both spins, and are converged to about 5%, except beside narrow peaks and in dips. Those at the Fermi level are averaged over about 0.1 eV, so beside a steep edge they take in its tail.", "The rest of the states lies in shells that aren't named, such as most elements' outer s, or in no orbital, as between the atoms. Most metals' empty p shells aren't projected on, so their neighbours' counts and shares take in part of that weight."], "values": {"filled_shells": {"Ti 3d": {"electrons_per_atom": 2.7, "centre_eV": -2.93, "lower_mark_eV": -5.0, "upper_mark_eV": -1.0}, "Ru 4d": {"electrons_per_atom": 7.4, "centre_eV": -3.12, "lower_mark_eV": -5.2, "upper_mark_eV": -1.4}, "Si 3p": {"electrons_per_atom": 2.8, "centre_eV": -4.7, "lower_mark_eV": -6.6, "upper_mark_eV": -1.6}}, "states_at_the_fermi_level_per_eV_per_atom": 0.13, "mean_states_per_eV_per_atom_in_ranges_from_the_fermi_level": {"−1.5 to 0 eV": 0.47, "−0.3 to 0 eV": 0.13, "0 to 0.3 eV": 0.13, "0 to 1.5 eV": 0.89}, "shares_at_the_fermi_level_percent": {"Ti 3d": 65, "Ru 4d": 21, "Si 3p": 2, "the rest": 12}, "states_at_the_fermi_level_per_eV_per_atom_of_its_element": {"Ti 3d": 0.25, "Ru 4d": 0.054, "Si 3p": 0.018}}, "structure": {"cell": {"a": 4.268, "b": 12.826, "c": 5.999}, "sites": [["Ti", "2a", 0, 0, 0], ["Ti", "2d", 0, 0, 0.5], ["Ti", "4i", 0, 0.3325, 0], ["Ru", "4l", 0, 0.5, 0.252], ["Ru", "8n", 0, 0.1692, 0.2581], ["Si", "4j", 0, 0.3377, 0.5]], "relaxed_in": "r²SCAN", "starting_structure": "a calculated one from the Alexandria database"}, "ground_state": {"method": "r²SCAN", "program": "our DFT code", "energy_above_hull_meV_per_atom": 68, "magnetic_order": "none"}, "notes_on_the_results": {"notes": ["Within 1.5 eV of the Fermi level the density of states, per eV and atom and averaged over about 0.1 eV, is highest (1.60) at +1.00 eV. Within 1.5 eV of the Fermi level it is lowest (0.13) at +0.10 eV."]}, "run_times": {"this_property": ["Our DFT code, r²SCAN single point with density of states (12 atoms, 486 k-points, 2,816-point k-mesh for the density of states): 90 s on 16 vCPUs (Intel Xeon)."]}}